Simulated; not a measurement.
{"property": "capture of carriers at a defect's level", "host": "monoclinic HfO₂", "formula": "HfO2", "space_group": "P2_1/c", "defect": "Ca on a site of Hf next to Sr on a site of Hf", "symbol": "Ca_Hf–Sr_Hf", "level": "(-1/-2)", "method": "Every value is calculated by DFT, and not measured, in our plane-wave PAW DFT code. Each is under its method's name: the screened hybrid HSE06; DD-r²SCAN, which is r²SCAN with a share of 1/ε∞ = 0.22 of unscreened exact exchange; the middle-range hybrid HISS; or plain r²SCAN, whose gap is too narrow. The cell has 144 sites, on r²SCAN's lattice, with one mean-value k-point and smooth cutoffs centred on 510 eV (HSE06 and HISS) and 540 eV (DD-r²SCAN and r²SCAN). Each charge's start came from a search of many sites, shapes and spins in r²SCAN and HSE06, on an earlier build, or from further HSE06 relaxations that bettered it. HSE06 relaxed those starts. To find two states that a downhill path joins, one charge's structure is then given the other charge and relaxed. Each method relaxed both states at those spins, and followed each along the line through the minima, with closed shells kept unpolarised. Lower electronic states were searched for at both minima's structures, and not at the other points. The points take a looser SCF tolerance than the default, which moved a test's energy by under 0.2 meV. Where the carrier leaves its orbital on the defect, the difference of the two curves is extended as a straight line. Levels have Kumagai and Oba's correction (Phys. Rev. B 89, 195205), and count from that method's own band edges. The ions beyond the cell are added, as a second vibration that a point charge displaces, to the relaxation energies, Huang–Rhys factors, light, barriers and cross-sections. Cross-sections follow Alkauskas, Yan and Van de Walle (Phys. Rev. B 90, 075202), on each method's anharmonic curves. All take HSE06's electron–phonon coupling with the bands within 26 meV of the edge, uncorrected for the cell's charge, and a point charge's Sommerfeld factor at HSE06's harmonic mean mass. That analysis is by our own code. There is no spin–orbit coupling, dispersion term, vibrational entropy or narrowing of the gap by vibrations.", "lab_check": {"result": "This kind missed most of the marks that were set before it was compared with measurements. Only its levels passed. The figures are HSE06's, mostly for Si, Ge and GaN, and no gate oxide or silicon nitride was checked.", "levels": "Passed in HSE06 and DD-r²SCAN, and missed in the other two. 55 of 57 were found, and missed by 0.13 eV on average (10% of the gap), and by up to 0.67. DD-r²SCAN's missed by 0.13, HISS's by 0.18 and r²SCAN's by 0.28. Differences within a host missed by 0.14 eV, which is 90% of their mean size, though those over 0.2 eV had the right sign in 93% of pairs. The only three in oxides (Ga₂O₃ and ZnO) were all about 0.4 eV too shallow (34 to 71% of their depth). HSE06's gaps of GaN and AlN are 8% too narrow, and the other hybrids' 5 to 16% too wide. Oxides' gaps may be further off.", "relaxation_energies": "Missed. 20 were too large by 0.17 eV on average (53% of the measured mean), as an offset and not a factor, and the other hybrids' were larger still. In GaN about 0.07 eV of that comes from how the measured ones are defined. Changes within a host were good to 28%, and those over 0.1 eV had the right sign in 96% of pairs. Ten phonon energies were 37% too low, largely as they leave out the ions beyond the cell.", "light": "Missed. All 16 energies were too low, by 0.45 eV on average (17%; DD-r²SCAN's missed by 12% and HISS's by 11%) and by up to 1.3 in ZnO, though changes over 0.2 eV within a host all had the right sign. Ten widths in GaN were within 11% on average, but their order was unreliable.", "cross_sections": "Missed badly. 30 of 44 got a value. The 16 that release under three times their relaxation energy were off by a median factor of 10, and by up to 10⁵. The other 14 were off by a median factor of about 6,000, and by up to 10¹⁰ or more, nearly all too low, as were all 7 at attractive centres.", "barriers": "Missed. The cross-sections' own had a value for only 11, which missed by 0.02 eV on average, or as much as their size. Of the 16 classical barriers on the curves, 8 were under 0.1 eV, and the rest were 0.12 to 2.3 eV. So a high barrier or a small cross-section here doesn't show that the real capture is slow."}, "known_error": "A random sample, of 69 levels of 25 defects, was repeated in HSE06 in a cell about twice as large, at one k-point. In gaps over 2 eV the levels moved by 0.3% of the gap on average, the relaxation energies by 1.5% of their mean and the barriers by 5% of theirs. In narrower gaps those were 1.3%, 7% and 27%, the last mostly in a few cases. Cross-sections typically moved under twofold, but at worst by over 10⁵ (in Ge). By the later, fuller set of those repeats, about one in nine distances between the minima, and one in seven Huang–Rhys factors, moved by 10% or more. Searching 26 crossings in all coordinates changed their barriers by about 20% of their mean, and lowered 5 by over 0.1 eV. In a small cell, VASP's HSE06 repeated 172 sums of the two relaxation energies to 0.3% of their mean in the wider gaps, and to 0.5% in the narrower. In one more it ended in another electronic state, and was 55% higher. A barrier that rests on an extended curve is rough. Searching 61 defects again, with three times the random moves, found a lower state at 7 of their 183 stable charges (4%).", "definitions": "Q is the mass-weighted distance along the straight line from the higher charge's minimum (x = 0) to the lower's (x = 1). A charge's relaxation energy is its energy at the other's structure above its own minimum. Its phonon energy is from the cell's curvature along Q about that minimum, and its Huang–Rhys factor counts the phonons in its relaxation. A barrier on the curves is the least classical energy at which the two states meet, with the carrier at its band's edge. Tunnelling or a crossing off the line can make a real activation energy far lower, and a repulsive centre's field adds to it. Marcus's is (released − λ)²/4λ, for the mean relaxation energy λ, where the two are within twofold. A capture is inverted if it releases more than the final charge's relaxation energy. Light's energies are vertical ones, between the level and that band's edge. They're given where they lie in the gap and both charges keep the carrier on the defect, and don't show that it glows. A width is at half height, for a Gaussian. It takes one vibration along the line for all those in the cell, and so is narrower than they would give wherever soft and stiff ones both take part. A cross-section is for direct capture by many phonons alone, into one final structure, and is the coefficient over √(3kT/m), with the density-of-states mass. It leaves out capture through excited or hydrogen-like states, other vibrations, Auger capture and light, so a real one can be far larger. The carrier is taken to be in its band, though many oxides trap holes by themselves. A host's atom between the sites, with an empty site beside it, has sometimes just swung aside by about 1 Å, with its bonds whole. A small v is a vacancy.", "notes_with_values_in_HSE06_unless_they_name_another_method": ["In this host HSE06 traps a hole with no defect, about 0.11 eV from its band's edge. So a defect binds one only by as much as its level is deeper than that.", "Some of these results are doubtful; see the notes after them."], "band_gap_eV": {"HSE06": 5.72, "DD-r²SCAN": 6.58, "HISS": 6.58, "r²SCAN": 4.59}, "level_above_valence_band_eV": {"HSE06": 1.48, "DD-r²SCAN": 1.88, "HISS": 1.96, "r²SCAN": 0.74}, "distance_between_the_minima_u½Å": {"HSE06": 2.81, "DD-r²SCAN": 2.81, "HISS": 2.85, "r²SCAN": 2.57}, "longest_move_of_an_atom_Å": {"HSE06": 0.13, "DD-r²SCAN": 0.13, "HISS": 0.13, "r²SCAN": 0.12}, "part_of_each_relaxation_energy_from_ions_beyond_the_cell_eV": 0.28, "states": [{"charge": -1, "net_spin_μB": 1, "structure_in_HSE06": "One O lies between the sites, with 1 O at 1.30 Å, 1 Ca at 2.37 Å, 1 Hf at 2.53 Å and 1 Sr at 2.62 Å. One Sr lies on a 7-fold site of Hf, with 7 O at 2.25 to 2.62 Å. One Ca lies on a 7-fold site of Hf, with 7 O at 2.21 to 2.37 Å. A 3-fold site of O is empty, 1.70 Å from the O, 1.88 Å from the Sr and 2.24 Å from the Ca.", "relaxation_is_a_rough_one_from_an_extended_curve_in": "r²SCAN", "relaxation_energy_eV": {"HSE06": 1.24, "DD-r²SCAN": 1.32, "HISS": 1.45, "r²SCAN": 0.94}, "phonon_energy_meV": {"HSE06": 34, "DD-r²SCAN": 35, "HISS": 36, "r²SCAN": 31}, "Huang_Rhys_factor": {"HSE06": 31.0, "DD-r²SCAN": 33.0, "HISS": 35.0, "r²SCAN": 25.0}}, {"charge": -2, "net_spin_μB": 0, "structure_in_HSE06": "One O lies between the sites, with 1 O at 1.44 Å, 1 Ca at 2.25 Å, 1 Hf at 2.44 Å and 1 Sr at 2.53 Å. One Sr lies on a 7-fold site of Hf, with 7 O at 2.28 to 2.53 Å. One Ca lies on a 7-fold site of Hf, with 7 O at 2.23 to 2.30 Å. A 3-fold site of O is empty, 1.63 Å from the O, 1.84 Å from the Sr and 2.19 Å from the Ca.", "relaxation_energy_eV": {"HSE06": 1.4, "DD-r²SCAN": 1.44, "HISS": 1.52, "r²SCAN": 1.19}, "phonon_energy_meV": {"HSE06": 34, "DD-r²SCAN": 35, "HISS": 35, "r²SCAN": 34}, "Huang_Rhys_factor": {"HSE06": 36.0, "DD-r²SCAN": 37.0, "HISS": 38.0, "r²SCAN": 30.0}}], "electron_capture": {"reaction": "Ca_Hf–Sr_Hf(-1) + e⁻ → Ca_Hf–Sr_Hf(-2)", "centre": "repulsive", "energy_released_eV": {"HSE06": 4.24, "DD-r²SCAN": 4.7, "HISS": 4.61, "r²SCAN": 3.84}, "Marcus's_barrier_eV": {"HSE06": 1.61, "DD-r²SCAN": 1.99, "HISS": 1.65, "r²SCAN": 1.82}, "emitted_light_eV": {"HSE06": 2.84, "DD-r²SCAN": 3.25, "HISS": 3.09, "r²SCAN": 2.66}, "its_width_at_0_K_eV": {"HSE06": 0.59, "DD-r²SCAN": 0.6, "HISS": 0.61, "r²SCAN": 0.56}, "absorbed_light_that_frees_the_carrier_eV": {"HSE06": 5.48, "DD-r²SCAN": 6.01, "HISS": 6.06}, "doubts_on_the_cross_section": "In HSE06 the capture releases over three times its relaxation energy, where one vibration gives far too little, and other routes usually take over.", "direct_multiphonon_cross_section_at_300_K_cm²": {"HSE06": "under 1e-24", "DD-r²SCAN": "under 1e-24", "HISS": "under 1e-24", "r²SCAN": "under 1e-24"}, "in_HSE06": {"coupling_eV_per_u½Å": 0.0028, "coupling_taken_at": "Ca_Hf–Sr_Hf(-2)", "Sommerfeld_factor_at_300_K": 0.009}}, "hole_capture": {"reaction": "Ca_Hf–Sr_Hf(-2) + h⁺ → Ca_Hf–Sr_Hf(-1)", "centre": "attractive", "energy_released_eV": {"HSE06": 1.48, "DD-r²SCAN": 1.88, "HISS": 1.96, "r²SCAN": 0.74}, "barrier_rests_on_an_extended_curve_in": "HSE06, DD-r²SCAN, HISS and r²SCAN", "barrier_on_the_curves_eV": {"HSE06": 0.02, "DD-r²SCAN": 0.08, "HISS": 0.05, "r²SCAN": 0.01}, "Marcus's_barrier_eV": {"HSE06": 0.01, "DD-r²SCAN": 0.05, "HISS": 0.04, "r²SCAN": 0.02}, "emitted_light_eV": {"HSE06": 0.24, "DD-r²SCAN": 0.57, "HISS": 0.52}, "absorbed_light_that_frees_the_carrier_eV": {"HSE06": 2.88, "DD-r²SCAN": 3.33, "HISS": 3.48, "r²SCAN": 1.93}, "doubts_on_the_cross_section": "A value over 1.4e-14 cm² passes what s-wave scattering allows at 300 K, so it only shows that the capture is very fast.", "direct_multiphonon_cross_section_at_300_K_cm²": {"HSE06": 1.4e-14, "DD-r²SCAN": 3e-15, "HISS": 5e-15, "r²SCAN": 1.1e-14}, "its_range_among_the_hybrids_in_decades": 0.7, "in_HSE06": {"coupling_eV_per_u½Å": 0.0047, "coupling_taken_at": "Ca_Hf–Sr_Hf(-1)", "Sommerfeld_factor_at_300_K": 30.0, "coefficient_at_300_K_cm³_per_s": 9.5e-08, "cross_section_cm²": {"150 K": 2.7e-14, "450 K": 9.8e-15}, "its_activation_energy_near_300_K_eV": -0.02}}, "agreement_between_methods": {"the_level_lies": {"in the gap's lower half": "HSE06, DD-r²SCAN, HISS and r²SCAN"}, "the_lower_barrier_on_the_curves_is": {"the hole's": "HSE06, DD-r²SCAN, HISS and r²SCAN"}, "the_electron's_capture_is": {"inverted": "HSE06, DD-r²SCAN, HISS and r²SCAN"}, "the_hole's_capture_is": {"inverted": "HSE06, DD-r²SCAN and HISS", "not inverted": "r²SCAN"}, "range_of_λ_among_the_hybrids_as_percent_of_its_mean": 12}, "atoms_in_HSE06": {"orbital_that_takes_the_carrier": "By Löwdin's projections at x = 0.5 and one k-point, which can make like atoms differ, it has 50% on O1 (mostly p) and 30% on O2 (mostly p), and 2% on the half of the atoms that is furthest from the defect.", "bonds_and_near_distances_that_change_most_Å_from_-1_to_-2": ["Hf4–O2 2.466 → 2.261", "O1–O2 1.300 → 1.442", "O1–Ca1 2.375 → 2.247", "O1–Sr1 2.624 → 2.532", "Hf2–O1 2.525 → 2.438", "Hf3–O2 2.205 → 2.125"], "columns": "atom | place at x = 0, in Å from the defect's middle | move to x = 1, in Å | moments at x = 0 and 1, in μB | Bader charges likewise", "nearest_atoms": ["O1 | -0.52 -0.96 0.45 | 0.04 0.06 0.03 | 0.50 0.00 | -0.35 -0.70", "Sr1 | -1.35 1.46 -0.12 | 0.01 -0.05 0.02 | 0.01 0.00 | 1.59 1.59", "Ca1 | 1.63 -1.04 -0.55 | -0.10 -0.03 0.05 | 0.01 0.00 | 1.56 1.56", "O2 | -0.49 -1.90 -0.45 | -0.05 0.01 -0.12 | 0.36 0.00 | -0.51 -0.82", "O3 | 2.62 -2.62 -1.74 | -0.01 -0.01 0.01 | 0.00 0.00 | -1.40 -1.40", "O4 | 3.12 0.24 -1.58 | -0.03 -0.02 0.02 | 0.00 0.00 | -1.41 -1.42", "O5 | 2.14 -2.54 1.02 | 0.02 -0.02 0.02 | 0.00 0.00 | -1.41 -1.40", "O6 | -0.24 3.29 -0.83 | 0.01 -0.03 0.00 | 0.00 0.00 | -1.35 -1.36", "O7 | 0.51 -0.14 -2.29 | 0.00 0.01 -0.03 | 0.00 0.00 | -1.39 -1.38", "O9 | -2.27 -0.04 -1.63 | -0.04 0.01 0.00 | 0.00 0.00 | -1.39 -1.39", "O10 | -0.61 2.26 1.99 | 0.01 0.01 0.00 | 0.00 0.00 | -1.36 -1.36", "Hf1 | 1.08 1.27 2.32 | 0.01 0.00 -0.01 | 0.00 0.00 | 2.70 2.70", "O11 | -2.75 -0.07 1.20 | -0.06 0.00 0.01 | 0.02 0.00 | -1.38 -1.38", "Hf2 | -1.88 -1.42 2.53 | 0.06 0.03 -0.07 | 0.00 0.00 | 2.77 2.77", "Hf3 | -1.59 -3.75 0.02 | 0.04 0.07 -0.04 | 0.00 0.00 | 2.75 2.76", "Hf4 | -1.08 -1.31 -2.77 | -0.01 -0.02 0.07 | 0.01 0.00 | 2.74 2.75", "O12 | -2.47 -2.61 -1.68 | -0.13 -0.01 -0.03 | 0.03 0.00 | -1.40 -1.41"]}, "curves_in_HSE06": {"columns": "x | Q in u½Å | the cell's energy in eV above its own minimum, of Ca_Hf–Sr_Hf(-1) | of Ca_Hf–Sr_Hf(-2). Brackets mark a point that the curve leaves out, as one charge's electrons are changing their state there or before it, and a dash one that wasn't obtained.", "points": ["-1.07 | -3.01 | 1.411 | 4.885", "-0.71 | -2.01 | 0.612 | 3.330", "-0.36 | -1.02 | 0.152 | 2.081", "0.00 | 0.00 | 0.000 | 1.112", "0.25 | 0.70 | 0.068 | 0.622", "0.50 | 1.41 | 0.264 | 0.275", "0.75 | 2.11 | 0.571 | 0.069", "1.00 | 2.81 | 0.958 | 0.000", "1.36 | 3.82 | (1.275) | 0.139", "1.74 | 4.90 | – | 0.600", "2.13 | 6.00 | – | 1.402", "2.54 | 7.14 | – | 2.604"]}, "host_crystal": {"primitive_cell_Å": ["5.1136 0.0000 -0.0068", "0.0000 5.1816 0.0000", "-0.8647 0.0000 5.2237"], "supercell_matrix": [[-1, 2, -1], [1, 2, 1], [2, -1, -1]], "nearest_image_Å": 12.4, "means_over_directions_in_r²SCAN": {"optical_permittivity": 4.55, "static_permittivity": 17.6, "mean_longitudinal_optical_phonon_meV": 83}, "masses_of_one_band_and_valley_in_HSE06": {"electron": {"density_of_states": 1.6, "harmonic_mean": 1.3}, "hole": {"density_of_states": 3.1, "harmonic_mean": 2.7}}}, "notes_on_the_results": {"notes_with_values_in_HSE06_unless_they_name_another_method": ["Ca_Hf–Sr_Hf(-1) is never the lowest charge (a negative U), by at least 0.31 eV: 0 and -2 are equal at 1.39 eV from the valence band's edge.", "This Ca_Hf–Sr_Hf(-2) lies 0.39 eV above the lowest that was found at that charge, and so is metastable. The level between the two charges' lowest states is at 1.09 eV from the valence band's edge."]}, "run_times": ["HSE06 relaxation and search for lower electronic states in our DFT code, 4 runs (144 atoms): 32 to 66 s each on one H100.", "HSE06 in our DFT code: both charges' relaxations, the points of both curves, and the searches for lower electronic states (144 atoms): 236 s on one H100.", "HSE06 relaxation of the perfect supercell, and band edges in the primitive cell, in our DFT code (144 atoms): 19 s on one H200.", "HSE06 electron–phonon couplings with the band edges in our DFT code (144 atoms): 189 s on one H100.", "DD-r²SCAN in our DFT code: both charges' relaxations, the points of both curves, and the searches for lower electronic states (144 atoms): 353 s on one H100.", "DD-r²SCAN relaxation of the perfect supercell, and band edges in the primitive cell, in our DFT code (144 atoms): 17 s on one H200.", "HISS in our DFT code: both charges' relaxations, the points of both curves, and the searches for lower electronic states (144 atoms): 308 s on one H100.", "HISS relaxation of the perfect supercell, and band edges in the primitive cell, in our DFT code (144 atoms): 49 s on one H200.", "r²SCAN in our DFT code: both charges' relaxations, the points of both curves, and the searches for lower electronic states (144 atoms): 1,331 s on 32 vCPUs (AMD EPYC 9755).", "r²SCAN relaxation of the perfect supercell, and band edges in the primitive cell, in our DFT code (144 atoms): 20 s on 32 vCPUs (AMD EPYC)."]}